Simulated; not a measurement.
{"formula": "SrPt2Zn2", "space_group": "I4/mmm", "property": "electric field gradients and quadrupole couplings", "method": {"name": "r²SCAN", "program": "dft", "known_error": "These runs use's own PAW data, which differ from the ground state's."}, "notes": ["The gradients are for atoms at rest. Vzz is the tensor's principal value of largest size. A coupling is the size of eQVzz/h, for the isotope's tabulated quadrupole moment Q (Stone, IAEA, INDC(NDS)-0833, 2021). A site's number counts its element's sites in the structure's order.", "Spin–orbit coupling is left out, which can move the gradients at and beside Pt. In our tests it moved some heavy elements' by next to nothing, and Bi's in Bi₂Se₃ by over half."], "caution": "Some of these results are doubtful; see the notes after them.", "values": {"sites": {"Sr": {"Vzz_1e21_V_per_m2": 1.68, "asymmetry": 0.0, "isotope": "87Sr", "quadrupole_coupling_size_MHz": 12.4, "highest_NQR_line_MHz": 2.07}, "Pt1": {"Vzz_1e21_V_per_m2": 25.7, "asymmetry": 0.0, "Vzz_axis": "along c"}, "Pt2": {"Vzz_1e21_V_per_m2": -35.4, "asymmetry": 0.0, "Vzz_axis": "along c (towards a neighbouring Zn)"}, "Zn1": {"Vzz_1e21_V_per_m2": 9.38, "asymmetry": 0.92, "isotope": "67Zn", "quadrupole_coupling_size_MHz": 27.7, "highest_NQR_line_MHz": 7.41}, "Zn2": {"Vzz_1e21_V_per_m2": -7.3, "asymmetry": 0.0, "isotope": "67Zn", "quadrupole_coupling_size_MHz": 21.5, "highest_NQR_line_MHz": 6.46}}}, "structure": {"cell": {"a": 4.247, "c": 21.556}, "sites": [["Sr", "4e", 0, 0, 0.1308], ["Pt", "4d", 0, 0.5, 0.25], ["Pt", "4e", 0, 0, 0.4334], ["Zn", "4c", 0, 0.5, 0], ["Zn", "4e", 0, 0, 0.3161]], "relaxed_in": "r²SCAN", "starting_structure": "a calculated one from the Alexandria database"}, "ground_state": {"method": "r²SCAN", "program": "dft", "energy_above_hull_meV_per_atom": 11, "magnetic_order": "none"}, "notes_on_the_results": {"notes": ["By Löwdin's projections in the DFT code, Pt1's d orbitals hold 9.27 electrons, and dxy + dx²−y² − (dxz + dyz)/2 − dz² is −0.07, with z along the axis of Vzz; Pt2's d orbitals hold 9.31 electrons, and dxy + dx²−y² − (dxz + dyz)/2 − dz² is +0.05, with z along the axis of Vzz. These counts move charge from anions to cations, so they compare only between sites with like neighbours, and to about 0.03 electron. A positive imbalance makes Vzz more positive, but uneven p orbitals, which aren't counted, often outweigh it.", "The gradient at Pt1 and Pt2 is what is left of large parts that cancel.", "At Sr, Zn1 and Zn2, a coarser mesh of k-points may change the gradient by up to a quarter, or by 0.04 × 10²¹ V/m² where it is small.", "We haven't compared a gradient at Pt1 and Pt2 with measurement, so the known error doesn't cover it.", "Where the asymmetry is near 1, Vzz's sign and axis say little."]}, "run_times": {"this_property": ["r²SCAN single point with electric field gradients (10 atoms, 2,048 k-points): 2.3 min on 4 vCPUs (Intel Xeon).", "r²SCAN single point with electric field gradients on a coarser k-mesh as a check (10 atoms, 1,125 k-points): 30 s on 4 vCPUs (Intel Xeon).", "r²SCAN single point (10 atoms, 512 k-points): 83 s on 4 vCPUs (Intel Xeon).", "Together these used 17 vCPU-minutes."]}}